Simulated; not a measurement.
{"formula": "NbFeP2", "space_group": "Pnma", "property": "orbital make-up of the electronic states", "method": {"name": "r²SCAN, with Löwdin's projections of the states", "program": "our DFT code", "known_error": "In our tests on 61 crystals, our DFT code and VASP agreed within 0.05 eV on a centre and 1 point on a share nine times in ten, but another choice of orbitals often changes a share by 10 to 60% of itself, and typically moves a centre by 0.1 eV, or by 0.3 for an early metal's d and 0.7 for a metal's p."}, "notes": ["Our DFT code projects the states on free atoms' orbitals, made orthogonal by Löwdin's method, and our own script averages over energy, so counts and shares are approximate.", "A shell's centre is the mean energy of the middle 80% of its filled states, over all its element's atoms, and its marks are the means around their 10% and 90% points. Its count includes its share of the bonds, so a formally empty shell has one too.", "Energies are from the Fermi level, and states are counted down to −12 eV, or −17 for Nb 4d and P 3p. A shell may have gaps between its marks, so its centre is a mean and needn't be a level. Weight in a distant band can pull a mark far out, and the centre too.", "Densities of states are of both spins, and are converged to about 5%, except beside narrow peaks and in dips. Those at the Fermi level are averaged over about 0.1 eV, so beside a steep edge they take in its tail.", "The rest of the states lies in shells that aren't named, such as most elements' outer s, or in no orbital, as between the atoms. Most metals' empty p shells aren't projected on, so their neighbours' counts and shares take in part of that weight.", "The remaining notes are on the crystal's structure and ground state.", "r²SCAN puts the magnetic metals Cr, Fe and Co too low in energy beside many of their compounds, so one that has been made can seem unstable, most of all where that element is among its competing phases.", "r²SCAN can give a metal moments that are too large, or that the real one lacks, and can choose the wrong order."], "values": {"filled_shells": {"Nb 4d": {"electrons_per_atom": 4.4, "centre_eV": -3.36, "lower_mark_eV": null, "upper_mark_eV": -0.8}, "Fe 3d": {"electrons_per_atom": 6.8, "centre_eV": -2.81, "lower_mark_eV": -5.3, "upper_mark_eV": -0.9}, "P 3p": {"electrons_per_atom": 3.6, "centre_eV": -4.5, "lower_mark_eV": -7.0, "upper_mark_eV": -1.9}}, "states_at_the_fermi_level_per_eV_per_atom": 0.45, "mean_states_per_eV_per_atom_in_ranges_from_the_fermi_level": {"−1.5 to 0 eV": 0.56, "−0.3 to 0 eV": 0.38, "0 to 0.3 eV": 0.53, "0 to 1.5 eV": 0.53}, "shares_at_the_fermi_level_percent": {"Fe 3d": 49, "Nb 4d": 32, "P 3p": 13, "the rest": 6}, "states_at_the_fermi_level_per_eV_per_atom_of_its_element": {"Nb 4d": 0.57, "Fe 3d": 0.89, "P 3p": 0.11}}, "structure": {"cell": {"a": 5.497, "b": 3.3, "c": 12.308}, "sites": [["Nb", "4c", 0.0109, 0.25, 0.1701], ["Fe", "4c", 0.0122, 0.25, 0.4176], ["P", "4c", 0.1448, 0.25, 0.6918], ["P", "4c", 0.1981, 0.25, 0.9622]], "relaxed_in": "r²SCAN", "starting_structure": "a calculated one from the Alexandria database"}, "ground_state": {"method": "r²SCAN", "program": "our DFT code", "energy_above_hull_meV_per_atom": 80, "magnetic_order": "ferromagnetic"}, "notes_on_the_results": {"notes": ["Part of Nb 4d lies far down, among the s bands, which pull its lower mark down to −8.7 eV, so that isn't given as a value.", "Within 1.5 eV of the Fermi level the density of states, per eV and atom and averaged over about 0.1 eV, is highest (0.92) at −1.25 eV. Within 1.5 eV of the Fermi level it is lowest (0.31) at +1.25 eV."]}, "run_times": {"this_property": ["Our DFT code, r²SCAN single point with density of states (16 atoms, 231 k-points, 1,440-point k-mesh for the density of states, spin-polarised): 1.9 min on 16 vCPUs (Intel Xeon)."]}}